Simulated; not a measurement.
{"formula": "C6H20N3O8P", "space_group": "P2_1", "property": "relaxed structure and formation energy", "method": {"name": "r²SCAN+rVV10", "program": "dft", "known_error": "On molecular and organic crystals with hydrogen in our tests, none with a Hubbard U, it put 14 formation energies 0.1 eV per atom below their measured enthalpies, and made volumes 5% too small, on average. Its competing phases and elements may have used any of our builds. Put on one zero, their energies agreed within 0.13 meV per atom in nine of ten, but about one magnetic run in fifty ended in another state."}, "notes": ["The hull is built from a list of measured and predicted phases of these elements, in the same method. Most of those were relaxed by a learned potential and then loosely by DFT, which in a few left the potential's cell as it was.", "The formation energy leaves out zero-point energy, which matters with so much hydrogen, and in our tests those of compounds rich in N–H bonds lay 0.06 to 0.19 eV per atom below their measured enthalpies.", "The cohesive energy is relative to free atoms, and not to free molecules.", "An organic compound can lie far above the hull and still keep, since its bonds change only over high barriers.", "The groups are judged by their atoms' distances, and leave out bonds to metals.", "A label such as C1 counts that element's sites, in the structure's order.", "The formation energy is relative to graphite, H₂ molecules, black P (measured enthalpies usually start from red P or else from white P, which lies higher), O₂ molecules and N₂ molecules.", "Our list of phases has no other structure of this formula, so none was compared.", "In a crystal of molecules, the gap in r²SCAN+rVV10 was typically 35 to 45% narrower than by G₀W₀ in our tests."], "structure": {"cell": {"a": 9.177, "b": 7.524, "c": 9.277, "beta": 104.66}, "sites": [["C", "2a", 0.0142, 0, 0.4259], ["C", "2a", 0.0485, 0.0084, 0.291], ["C", "2a", 0.041, 0.4769, 0.864], ["C", "2a", 0.2098, 0.4689, 0.8778], ["C", "2a", 0.2522, 0.0777, 0.4671], ["C", "2a", 0.2774, 0.6424, 0.8429], ["H", "2a", 0.0041, 0.3516, 0.9037], ["H", "2a", 0.0175, 0.5821, 0.9365], ["H", "2a", 0.0537, 0.56, 0.2215], ["H", "2a", 0.0903, 0.4717, 0.5457], ["H", "2a", 0.1498, 0.0465, 0.6497], ["H", "2a", 0.2129, 0.5609, 0.3387], ["H", "2a", 0.2178, 0.69, 0.7322], ["H", "2a", 0.2348, 0.3659, 0.8045], ["H", "2a", 0.2554, 0.0681, 0.2384], ["H", "2a", 0.2399, 0.4864, 0.1103], ["H", "2a", 0.2815, 0.2823, 0.0514], ["H", "2a", 0.3654, 0.1171, 0.5222], ["H", "2a", 0.3962, 0.6227, 0.8452], ["H", "2a", 0.401, 0.4503, 0.0594], ["H", "2a", 0.3881, 0.4421, 0.6034], ["H", "2a", 0.402, 0.6389, 0.557], ["H", "2a", 0.4321, 0.8641, 0.1968], ["H", "2a", 0.4416, 0.3969, 0.4062], ["H", "2a", 0.4644, 0.195, 0.7875], ["H", "2a", 0.4704, 0.8728, 0.7171], ["P", "2a", 0.2815, 0.9757, 0.923], ["O", "2a", 0.1381, 0.0394, 0.8138], ["O", "2a", 0.1613, 0.5857, 0.2356], ["O", "2a", 0.2656, 0.7669, 0.9553], ["O", "2a", 0.3089, 0.0566, 0.0773], ["O", "2a", 0.3494, 0.5266, 0.5213], ["O", "2a", 0.4156, 0.9961, 0.8543], ["O", "2a", 0.4879, 0.2999, 0.7341], ["O", "2a", 0.4838, 0.3073, 0.3517], ["N", "2a", 0.1426, 0.0437, 0.5331], ["N", "2a", 0.1975, 0.0575, 0.3208], ["N", "2a", 0.2866, 0.4187, 0.0334]], "relaxed_in": "r²SCAN+rVV10", "before_relaxation": {"source": "a measured one from the Crystallography Open Database", "space_group": "P2_1", "cell": {"a": 9.321, "b": 7.597, "c": 9.337, "beta": 104.46}, "sites": [["C", "2a", 0.0142, 0, 0.4187], ["C", "2a", 0.0447, 0.0086, 0.284], ["C", "2a", 0.046, 0.4792, 0.869], ["C", "2a", 0.2113, 0.4772, 0.8791], ["C", "2a", 0.2474, 0.0738, 0.4546], ["C", "2a", 0.274, 0.651, 0.8438], ["H", "2a", 0.011, 0.3635, 0.908], ["H", "2a", 0.023, 0.5775, 0.93], ["H", "2a", 0.074, 0.5355, 0.234], ["H", "2a", 0.077, 0.4665, 0.557], ["H", "2a", 0.153, 0.0405, 0.621], ["H", "2a", 0.204, 0.5485, 0.328], ["H", "2a", 0.223, 0.7005, 0.752], ["H", "2a", 0.232, 0.3905, 0.82], ["H", "2a", 0.238, 0.0745, 0.245], ["H", "2a", 0.249, 0.4695, 0.095], ["H", "2a", 0.285, 0.3145, 0.043], ["H", "2a", 0.344, 0.1155, 0.495], ["H", "2a", 0.377, 0.6405, 0.841], ["H", "2a", 0.382, 0.4515, 0.044], ["H", "2a", 0.384, 0.4485, 0.603], ["H", "2a", 0.394, 0.6235, 0.55], ["H", "2a", 0.45, 0.8655, 0.212], ["H", "2a", 0.454, 0.3905, 0.391], ["H", "2a", 0.464, 0.2235, 0.792], ["H", "2a", 0.482, 0.8685, 0.698], ["P", "2a", 0.2782, 0.9805, 0.9174], ["O", "2a", 0.143, 0.0398, 0.8012], ["O", "2a", 0.1549, 0.5683, 0.2384], ["O", "2a", 0.2586, 0.7763, 0.9533], ["O", "2a", 0.2945, 0.067, 0.0655], ["O", "2a", 0.3486, 0.5234, 0.5245], ["O", "2a", 0.416, 0.9948, 0.859], ["O", "2a", 0.4864, 0.2997, 0.7417], ["O", "2a", 0.4902, 0.3102, 0.3535], ["N", "2a", 0.1428, 0.0411, 0.5233], ["N", "2a", 0.1912, 0.056, 0.3097], ["N", "2a", 0.2893, 0.4252, 0.032]]}}, "values": {"formation_energy_eV_per_atom": -0.738, "energy_above_hull_meV_per_atom": 103, "cohesive_energy_eV_per_atom": 4.26, "band_gap_eV": 5.13, "gap_is_direct": false, "least_direct_gap_eV": 5.15, "density_g_per_cm3": 1.57, "volume_Å3_per_atom": 8.15, "magnetic_order": "none", "covalent_groups_of_non_metals_per_formula_unit": {"C6H12N3O4P": 1, "H2O": 4}, "dimensions_of_bonding": 0, "is_polar": true, "nearest_neighbours_Å": {"H–O": 0.97, "H–N": 1.04, "C–H": 1.08, "C–C": 1.37, "C–O": 1.43, "P–O": 1.52}, "neighbours": {"C1": "1 H at 1.08 Å, 1 C at 1.37 Å and 1 N at 1.38 Å (C–C–N 107°)", "C2": "2 C at 1.37 and 1.48 Å and 1 N at 1.38 Å", "C3": "2 H at 1.09 and 1.10 Å (107° apart) and 2 C at 1.48 and 1.52 Å (C–C–C 113°)", "C4": "1 H at 1.09 Å, 1 N at 1.49 Å and 2 C at 1.51 and 1.52 Å", "C5": "1 H at 1.08 Å and 2 N at 1.33 Å (N–C–N 108°)", "C6": "2 H at 1.09 and 1.10 Å (109° apart), 1 O at 1.43 Å and 1 C at 1.51 Å (O–C–C 107°)", "H1, H2, H4, H7, H8, H12 and H13": "1 C at 1.08 to 1.10 Å", "H3, H15, H16, H19 and H20": "1 O at 0.98 to 0.99 Å, facing 1 O at 1.70 to 1.75 Å (O–H···O 168 to 173°)", "H5, H9, H10, H11 and H14": "1 N at 1.04 to 1.07 Å, facing 1 O at 1.55 to 1.72 Å (N–H···O 165 to 177°)", "H6, H17 and H18": "1 O at 0.97 to 0.98 Å, facing 1 O at 1.81 to 1.99 Å (O–H···O 163 to 169°)", "P": "4 O (2 at 1.52, 1 at 1.53 and 1 at 1.61 Å)", "O1, O4 and O6": "1 P at 1.52 to 1.53 Å", "O2, O5, O7 and O8": "2 H at 0.97 to 0.99 Å (104 to 108° apart)", "O3": "1 C at 1.43 Å and 1 P at 1.61 Å (C–O–P 118°)", "N1 and N2": "1 H at 1.04 to 1.07 Å and 2 C at 1.33 to 1.38 Å (C–N–C 109 to 110°)", "N3": "3 H (2 at 1.04 and 1 at 1.05 Å) and 1 C at 1.49 Å"}, "lowest_mixture_of_other_formulas": [{"formula": "(NH4)7(HPO4)2(PO4)", "space_group": "P2_1", "share_of_atoms": 0.456, "formation_energy_eV_per_atom": -1.047, "structure_is_from": "the Materials Project"}, {"formula": "H2O", "space_group": "R-3", "share_of_atoms": 0.263, "formation_energy_eV_per_atom": -1.067, "structure_is_from": "the Materials Project"}, {"formula": "C", "share_of_atoms": 0.158}, {"formula": "NH3·H2O", "space_group": "Pbca", "share_of_atoms": 0.123, "formation_energy_eV_per_atom": -0.675}], "energy_above_that_mixture_meV_per_atom": 103}, "measured": ["Measured at 110 K: a = 9.321 Å, b = 7.597 Å, c = 9.337 Å and β = 104.46° (Lis et al., Acta Crystallographica C, 1998; COD 2007186). The relaxed volume is 3.2% smaller. In the measured cell, the relaxed fractional coordinates put every atom but H within 0.17 Å of its measured place, and every H within 0.29 Å. A measured place of H is often rough, above all where it was found with X-rays, which hardly see H and put it too near the atom that it is bonded to."], "notes_on_the_results": {"notes": ["DFT reaches this structure both by itself and after a learned potential has taken the relaxation's first steps. No distortion of lower symmetry was looked for, except any that an order of spins or orbitals brings, so the crystal may be unstable against one.", "The strongest bonds, judged by their lengths, form separate C₆H₁₂PO₄N₃ and H₂O groups, and the shortest contact between those is H–O at 1.55 Å. That joins two of one kind of part, and not parts of different kinds. Between atoms other than H it is O–N at 2.62 Å.", "No moments survive from a start with parallel spins.", "The band gap is indirect, from Γ to the zone-boundary point k = (0.5, 0, −0.5). The least direct gap lies at the zone-boundary point k = (0, 0, 0.5). Here k is in the reciprocal axes of the conventional cell."]}, "run_times": {"relaxation_and_ground_state": ["The learned potential PET-MAD, first guess at the structure, which DFT may not use (76 atoms): 75 s on 4 vCPUs (AMD EPYC).", "r²SCAN+rVV10 single point, 2 runs (76 atoms, 18 k-points, spin-polarised): 17 to 18 s each on 16 vCPUs (AMD EPYC).", "r²SCAN+rVV10 relaxation, 3 runs (76 atoms): from 23 s (64 k-points, 2 steps) to 53 s (18 k-points, 12 steps) on 16 vCPUs (AMD EPYC), summing to 1.7 min.", "r²SCAN+rVV10 single point with band energies, 2 runs (76 atoms, 18 k-points): 22 s (bands at 38 k-points) and 38 s (bands at 68 k-points) on 16 vCPUs (AMD EPYC).", "Together these used 58 vCPU-minutes."]}}